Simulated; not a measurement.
{"formula": "Ca2IrPt3Sn4", "space_group": "P-4m2", "property": "electric field gradients and quadrupole couplings", "method": {"name": "r²SCAN", "program": "dft", "known_error": "These runs use's own PAW data, which differ from the ground state's."}, "notes": ["The gradients are for atoms at rest. Vzz is the tensor's principal value of largest size. A coupling is the size of eQVzz/h, for the isotope's tabulated quadrupole moment Q (Stone, IAEA, INDC(NDS)-0833, 2021). A site's number counts its element's sites in the structure's order.", "Spin–orbit coupling is left out, which can move the gradients at and beside Ir, Pt and Sn. In our tests it moved some heavy elements' by next to nothing, and Bi's in Bi₂Se₃ by over half."], "caution": "Some of these results are doubtful; see the notes after them.", "values": {"sites": {"Ca": {"Vzz_1e21_V_per_m2": 0.95, "asymmetry": 0.27, "isotope": "43Ca", "quadrupole_coupling_size_MHz": 0.936, "highest_NQR_line_MHz": 0.199}, "Ir": {"Vzz_1e21_V_per_m2": -4.38, "asymmetry": 0.0, "Vzz_axis": "along c", "isotope": "191Ir", "quadrupole_coupling_size_MHz": 86.3, "highest_NQR_line_MHz": 43.2}, "Pt1": {"Vzz_1e21_V_per_m2": 4.57, "asymmetry": 0.0}, "Pt2": {"Vzz_1e21_V_per_m2": -8.45, "asymmetry": 0.1}, "Sn1": {"Vzz_1e21_V_per_m2": -10.8, "asymmetry": 0.0}, "Sn2": {"Vzz_1e21_V_per_m2": -10.7, "asymmetry": 0.0}, "Sn3": {"Vzz_1e21_V_per_m2": -8.55, "asymmetry": 0.9}}}, "structure": {"cell": {"a": 4.378, "c": 11.346}, "sites": [["Ca", "2g", 0, 0.5, 0.2462], ["Ir", "1a", 0, 0, 0], ["Pt", "1b", 0.5, 0.5, 0], ["Pt", "2g", 0, 0.5, 0.6381], ["Sn", "1c", 0.5, 0.5, 0.5], ["Sn", "1d", 0, 0, 0.5], ["Sn", "2g", 0, 0.5, 0.8677]], "relaxed_in": "r²SCAN", "starting_structure": "a calculated one from the Alexandria database"}, "ground_state": {"method": "r²SCAN", "program": "dft", "energy_above_hull_meV_per_atom": 59, "magnetic_order": "none"}, "notes_on_the_results": {"notes": ["By Löwdin's projections in the DFT code, Ir's d orbitals hold 8.20 electrons, and dxy + dx²−y² − (dxz + dyz)/2 − dz² is −0.15, with z along the axis of Vzz. These counts move charge from anions to cations, so they compare only between sites with like neighbours, and to about 0.03 electron. A positive imbalance makes Vzz more positive, but uneven p orbitals, which aren't counted, often outweigh it.", "The gradient at Pt1 and Pt2 is what is left of large parts that cancel.", "The gradient at Ir is less sure than the known error says.", "At Ca, Pt1, Pt2, Sn1, Sn2 and Sn3, a coarser mesh of k-points may change the gradient by up to a quarter, or by 0.04 × 10²¹ V/m² where it is small.", "We haven't compared a gradient at Pt1 and Pt2 with measurement, so the known error doesn't cover it.", "Where the asymmetry is near 1, Vzz's sign and axis say little."]}, "run_times": {"this_property": ["r²SCAN single point with electric field gradients (10 atoms, 1,690 k-points): 78 s on 4 vCPUs (Intel Xeon).", "r²SCAN single point with electric field gradients on a coarser k-mesh as a check (10 atoms, 864 k-points): 32 s on 4 vCPUs (AMD EPYC).", "r²SCAN single point (10 atoms, 384 k-points): 62 s on 4 vCPUs (Intel Xeon).", "Together these used 11 vCPU-minutes."]}}